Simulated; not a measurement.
{"formula": "CaIrPtGe2", "space_group": "I-4m2", "property": "orbital make-up of the electronic states", "method": {"name": "r²SCAN, with Löwdin's projections of the states", "program": "our DFT code", "known_error": "In our tests on 61 crystals, our DFT code and VASP agreed within 0.05 eV on a centre and 1 point on a share nine times in ten, but another choice of orbitals often changes a share by 10 to 60% of itself, and typically moves a centre by 0.1 eV, or by 0.3 for an early metal's d and 0.7 for a metal's p."}, "notes": ["Our DFT code projects the states on free atoms' orbitals, made orthogonal by Löwdin's method, and our own script averages over energy, so counts and shares are approximate.", "A shell's centre is the mean energy of the middle 80% of its filled states, over all its element's atoms, and its marks are the means around their 10% and 90% points. Its count includes its share of the bonds, so a formally empty shell has one too.", "Energies are from the Fermi level, and states are counted down to −12 eV, or −17 for Ge 4s and Ge 4p. A shell may have gaps between its marks, so its centre is a mean and needn't be a level. Weight in a distant band can pull a mark far out, and the centre too.", "Densities of states are of both spins, and are converged to about 5%, except beside narrow peaks and in dips. Those at the Fermi level are averaged over about 0.1 eV, so beside a steep edge they take in its tail.", "The rest of the states lies in shells that aren't named, such as most elements' outer s, or in no orbital, as between the atoms. Most metals' empty p shells aren't projected on, so their neighbours' counts and shares take in part of that weight.", "The empty d shell of Ca is projected on for the shares, and not for the counts.", "The d shell of Ca is wide enough to take in part of the neighbours' states, so its weight at the Fermi level can be too high.", "These states are calculated without spin–orbit coupling, which would split Ir 5d and Pt 5d."], "caution": "The crystal's structure or ground state is in some doubt; see the notes after the results.", "values": {"filled_shells": {"Ir 5d": {"electrons_per_atom": 8.2, "centre_eV": -3.4, "lower_mark_eV": -6.0, "upper_mark_eV": -1.5}, "Pt 5d": {"electrons_per_atom": 9.0, "centre_eV": -4.49, "lower_mark_eV": -6.5, "upper_mark_eV": -2.4}, "Ge 4s": {"electrons_per_atom": 1.5, "centre_eV": -9.8, "lower_mark_eV": -11.7, "upper_mark_eV": -3.1}, "Ge 4p": {"electrons_per_atom": 3.1, "centre_eV": -4.41, "lower_mark_eV": -7.4, "upper_mark_eV": -1.2}}, "states_at_the_fermi_level_per_eV_per_atom": 0.34, "mean_states_per_eV_per_atom_in_ranges_from_the_fermi_level": {"−1.5 to 0 eV": 0.34, "−0.3 to 0 eV": 0.3, "0 to 0.3 eV": 0.47, "0 to 1.5 eV": 0.49}, "shares_at_the_fermi_level_percent": {"Ir 5d": 29, "Ge 4p": 27, "Pt 5d": 16, "Ca 3d": 15, "Ge 4s": 3, "the rest": 10}, "states_at_the_fermi_level_per_eV_per_atom_of_its_element": {"Ca 3d": 0.26, "Ir 5d": 0.5, "Pt 5d": 0.27, "Ge 4s": 0.024, "Ge 4p": 0.23}}, "structure": {"cell": {"a": 4.116, "c": 10.673}, "sites": [["Ca", "2a", 0, 0, 0], ["Ir", "2c", 0, 0.5, 0.25], ["Pt", "2d", 0, 0.5, 0.75], ["Ge", "4e", 0, 0, 0.3806]], "relaxed_in": "r²SCAN", "starting_structure": "a calculated one from the Alexandria database"}, "ground_state": {"method": "r²SCAN", "program": "our DFT code", "energy_above_hull_meV_per_atom": 65, "magnetic_order": "none"}, "notes_on_the_results": {"notes": ["Within 1.5 eV of the Fermi level the density of states, per eV and atom and averaged over about 0.1 eV, is highest (0.89) at +0.65 eV. It stays above half of that from +0.12 to +0.93 eV. Within 1.5 eV of the Fermi level it is lowest (0.26) at −0.65 eV.", "The remaining notes are on the crystal's structure and ground state.", "The crystal lies 65 meV per atom above another structure of this formula, one built by analogy with a form of CeIrPtGe₂, in space group P4/nmm."]}, "run_times": {"this_property": ["Our DFT code, r²SCAN single point with density of states, 2 runs (5 atoms, 9×9×9 k-mesh, 17×17×17 k-mesh for the density of states): 61 to 94 s each on 4 vCPUs (Intel Xeon).", "Of these, the runs added for the analysis of the shells (methods run: r²SCAN) used 4.1 vCPU-minutes.", "Of these, the runs added for the analysis of the Fermi level (methods run: r²SCAN) used 6.3 vCPU-minutes.", "A calculation may also rest on runs that weren't added for it."]}}